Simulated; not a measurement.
{"formula": "Ba2ZnP2", "space_group": "Ibam", "property": "large polarons", "method": {"name": "r²SCAN+rVV10, by Fröhlich's model and Feynman's solution of it, from the band masses, the Born charges and the vibrations at Γ, with the response to a field in r²SCAN", "program": "dft", "known_error": "In our tests on six simple semiconductors and halides, the electrons' coupling lay within 20% of the value that follows from measurements in five (listed by Devreese, arXiv:cond-mat/0004497) and was half of it in CuCl (whose measured phonon we took from memory), and holes, edges of d or f bands and compounds of Pb, Bi or Po weren't tested."}, "notes": ["Masses are in electron masses, at the polar phonons' energy from each band edge, and α is the Fröhlich coupling. The model leaves out short-range forces, which can trap a carrier whatever its α.", "Here k is in the reciprocal vectors of the cell that is given."], "caution": "Some of these results are doubtful; see the notes after them.", "structure": {"cell": {"a": 6.747, "b": 13.142, "c": 6.366}, "sites": [["Ba", "8j", 0.1922, 0.36, 0], ["Zn", "4a", 0, 0, 0.25], ["P", "8j", 0.1978, 0.1052, 0]], "relaxed_in": "r²SCAN+rVV10", "starting_structure": "a calculated one, made by putting other elements into a structure from the Materials Project or the Crystallography Open Database and relaxing it with the learned potential PET-OMat"}, "values": {"electron_frohlich_coupling": 1.06, "electron_polaron_binding_meV": 32, "electron_polaron_mass_m_e": 0.57, "hole_frohlich_coupling": null, "hole_polaron_binding_meV": null, "hole_polaron_mass_m_e": null, "mean_longitudinal_polar_phonon_meV": 30}, "ground_state": {"method": "r²SCAN+rVV10", "program": "dft", "energy_above_hull_meV_per_atom": 0, "magnetic_order": "none"}, "notes_on_the_results": {"notes": ["ε∞ is 8.44 and ε₀ is 20.2, and 1/ε∞ − 1/ε₀, as a mean over directions, is 0.0687. The longitudinal polar modes that screen most lie between 19 and 35 meV.", "Electrons, at the zone-boundary point k = (0, 1, 0): the conductivity mass is 0.46, and α uses ⟨√m⟩² = 0.50. Summed over the polar modes, α is 1.06, and with a mean phonon of 30 meV the length √(ħ/2mω) is 15.9 Å. The polaron is bound by 32.1 meV, and its mass is 0.57. With the band's anisotropy, the coupling adds to the polaron's mass, to first order, as α = 1.18 would in a round band. By direction and band, the masses run from about 0.25 to 0.87 or more, so one mass stands for them only roughly.", "Holes, at a point near k = (0.48, 0, 0): the conductivity mass is 0.53, and α uses ⟨√m⟩² = 1.2. Summed over the polar modes, α is 1.65, and with a mean phonon of 30 meV the length √(ħ/2mω) is 10.3 Å. The polaron is bound by 50.1 meV, and its mass is 0.95. With the band's anisotropy, the coupling adds to the polaron's mass, to first order, as α = 2.98 would in a round band. By direction and band, the masses run from about 0.19 to 35 or more, so one mass stands for them only roughly. The band is no ellipsoid, and by a rough estimate its warping could change the polaron's mass by over a fifth. Another valley at a point near k = (0, 1, 0.19), 0.07 eV further from the gap, is left out. None of these numbers for the holes counts as a value, since in some directions their band turns back short of the energy at which its mass is fitted, so that the fitted masses jump from one direction to the next.", "Each band within 0.12 eV of an edge is calculated out to 0.4 Å⁻¹ from it, and interpolated smoothly between the calculated directions. The conductivity mass is from the carriers' mean squared speed in those bands, by Boltzmann's weights. Their kT is set to two fifths of the phonons' energy, so that a parabolic band's current would be carried at that energy.", "For the coupling and the range of masses, a band is taken as a parabola in each direction, which understates α and the polaron's mass where it flattens further out. Where it doesn't reach the phonons' energy, the parabola is fitted where it comes nearest to that, and is rough. In the coupling, a split-off band counts by its Boltzmann factor at 300 K, or is left out if it's over 0.04 eV away and flat in some direction. A polaron's mass is the conductivity mass times the factor that Feynman's whole solution gives for the ellipsoid that best fits its band.", "With so narrow a calculated gap, ε∞ and a light band's mass can be far off, and the polarons' values with them.", "The remaining notes are on the crystal's structure and ground state.", "At its size, the gap in r²SCAN+rVV10 is typically 20 to 40% too narrow, by our tests, and can be under half the real one."]}, "run_times": {"this_property": ["r²SCAN+rVV10 finite-difference Γ-point phonons with their ground state (10 atoms, 75 k-points): 46 s on 16 vCPUs (Intel Xeon).", "r²SCAN DFPT permittivity and Born charges with their ground state (10 atoms, 75 k-points, 400-point k-mesh for the density and further k-points of its own for the field's response): 56 s on 16 vCPUs (AMD EPYC).", "r²SCAN+rVV10 single point with band energies, 2 runs (10 atoms, 75 k-points): 5 s (bands at 56 k-points) and 17 s (bands at 99 k-points) on 16 vCPUs.", "r²SCAN+rVV10 single point with band energies, 4 runs (10 atoms, 75 k-points): from 11 s (bands at 1 k-point) to 17 s (bands at 20 k-points) on 4 vCPUs, summing to 54 s.", "r²SCAN+rVV10 single point with band energies (10 atoms, 75 k-points, bands at 169 k-points): 73 s on 4 vCPUs (Intel Xeon).", "Together these used 42 vCPU-minutes."]}}